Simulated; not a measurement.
{"formula": "CsSbF4", "space_group": "Pbam", "property": "point defect", "of": {"defect": "Te on Sb's site", "site": ["Sb", "4g", 0.0292, 0.3712, 0]}, "method": {"name": "r²SCAN supercell at one k-point, searched from several starting structures in PBEsol, relaxed in VASP, given its energies by single points in our DFT code, corrected for its size, and set against HSE06's band edges", "program": "VASP 6.6.1 for the supercells' structures, with our DFT code for their energies, our DFT code for the band edges and the permittivity, and pydefect 0.10.1 for the correction", "known_error": "Twenty donors' levels were 0.15 eV from measured ones on average, but the seven deeper than 0.1 eV were 0.4 off and the worst 1.4; formation energies were 0.5 eV off for Schottky and Frenkel pairs, nearly all in halides, and a like calculation of neutral oxygen vacancies was 0.8 eV off. All those tests but the oxygen vacancies' had VASP's energies for the supercells, and not our DFT code's. The cells weren't relaxed again in our DFT code, which would usually change the energies only slightly."}, "notes": ["The remaining notes are on the crystal's structure and ground state.", "The gap of a halide in r²SCAN is typically 25 to 35% too narrow, by our tests."], "caution": "Some of these results are doubtful; see the notes after them.", "structure": {"cell": {"a": 9.619, "b": 15.702, "c": 6.342}, "sites": [["Cs", "4g", 0.0914, 0.1155, 0], ["Cs", "4h", 0.1384, 0.7624, 0.5], ["Sb", "4g", 0.0292, 0.3712, 0], ["Sb", "4h", 0.2129, 0.499, 0.5], ["F", "4g", 0.112, 0.7182, 0], ["F", "4h", 0.1627, 0.0966, 0.5], ["F", "8i", 0.1106, 0.2949, 0.2236], ["F", "8i", 0.1237, 0.5857, 0.2442], ["F", "8i", 0.1596, 0.9524, 0.2796]], "relaxed_in": "r²SCAN", "starting_structure": "a measured one from the Crystallography Open Database"}, "values": {"host_band_gap_eV": 5.84, "stable_charges": [1, -1], "further_charges_may_be_stable": true, "transition_levels": [{"charges": "+1/-1", "above_valence_band_eV": 3.2, "below_conduction_band_eV": 2.65}], "formation_energy_with_fermi_level_at_valence_band_top_eV": {"+1": -2.0, "0": 1.85, "-1": 4.39}, "formation_energy_with_fermi_level_in_mid_gap_eV": 0.92, "growth_for_these_energies": {"favours_the_defect": "most", "chemical_potentials_from_elements_at_0_K_eV": {"Te": 0.0, "Sb": -1.33}, "in_equilibrium_with": ["elemental Te", "solid Cs₂SbF₅ from the Materials Project", "solid CsTeF₅ from the Materials Project"]}}, "ground_state": {"method": "r²SCAN", "program": "our DFT code", "energy_above_hull_meV_per_atom": 0, "magnetic_order": "none"}, "notes_on_the_results": {"notes": ["Charges from +1 to −3 were calculated, in a supercell of 96 atoms whose images lie 11.5 Å apart. There, at one mean-value k-point, away from Γ, VASP relaxed 18 defect structures with PBEsol, and then, with r²SCAN, the best at each charge that the defect held. A relaxation stops, often at its first step in the second functional, once it is predicted to gain under 4 meV more in the first or 8 meV in the second, and that gain is counted. One that runs out of steps may have up to 50 meV left. The size correction (after Kumagai and Oba) uses a static permittivity of 7.0 to 15.1 by axis. Of two sites it is on the one that is lowest at a charge of +1, by 0.03 eV in PBEsol. Its other charges were started only there, and on another site its levels may differ.", "Aligned by the mean electrostatic potential, HSE06's valence-band top lies 0.54 eV below r²SCAN's, and its conduction-band bottom 0.23 eV above r²SCAN's, whose gap is 5.07 eV with the supercell's settings. These values leave out spin–orbit coupling, which narrows the ground state's gap by 0.06 eV. Unless it is said below, a deep level stays put while those edges move, so its depth changes by that edge's shift.", "The formation energies and levels are from single points in our DFT code with r²SCAN, at the same k-point, on the structures that VASP relaxed: the perfect cell's and the defect's at charges of +1, 0, −1, −2 and −3. The elements' energies are our DFT code's too, as the chemical potentials are. The structures, the spins, the orbitals that decide which states count and the relaxation that follows a capture are VASP's. So are r²SCAN's own gap and band edges above.", "The level (+1/−1) takes more than one electron at once (negative U), and there the charge 0 lies 0.66 eV higher.", "At a charge of +1, it has 5 F at 1.89 to 2.01 Å, where Sb had 5 F at 1.95 to 2.24 Å. At a charge of −1, it has 4 F at 2.01 to 2.31 Å, where Sb had 5 F at 1.95 to 2.24 Å (of which 1 F is now 3.61 Å away), and lies 0.3 Å off the site, and one F atom has moved 2.0 Å away from the defect's site. At a charge of −3, it has 1 F at 2.00 Å, where Sb had 5 F at 1.95 to 2.24 Å (of which 4 F are now 3.09 to 4.72 Å away), and lies 1.4 Å off the site, and one F atom has moved 1.7 Å away from the defect's site.", "The following capture's numbers are only for information, and aren't settled, since the energy of one of its two charges isn't. At a charge of −3 the defect can capture a hole from the valence-band top, which frees 3.93 eV. The atoms then move, by 11.4 amu^½ Å in mass-weighted distance, and give 1.75 eV to phonons, so the emission peaks at 2.18 eV. Of that relaxation, 0.35 eV is the correction for the cell's size, mostly for the ions' polarisation beyond it. The motion and its forces are only those within the cell. By the forces that set off that motion, the phonons' mean energy is 27 meV, and so the Huang–Rhys factor is 64. That makes the band 0.52 eV wide at half its height in the cold, and 0.74 eV at 300 K. The two states' parabolas cross 0.68 eV up, which is the classical barrier to capture without light. Any error in HSE06's gap passes into these energies. This capture is at the level (−2/−3), 3.93 eV above the valence-band top and 1.91 eV below the conduction-band bottom. That isn't among the levels above, since the state at a charge of −2 misses being stable by 0.10 eV where it comes nearest. In that state, with one unpaired electron and 62% of the atoms' spin on one Te, it has 2 F at 2.07 to 2.11 Å, where Sb had 5 F at 1.95 to 2.24 Å (of which 3 F are now 3.64 to 4.80 Å away), and lies 1.5 Å off the site, and one F atom has moved 1.7 Å away from the defect's site.", "At a charge of −3, but for the move of the conduction-band bottom to HSE06's, electrons are bound hardly more deeply than in the perfect crystal, if at all, and may lie on the host. So that charge isn't counted. Whether a charge more negative than −1 is stable isn't known, since that turns on an energy that this method can't give.", "These numbers aren't settled, and are only for information. With the Fermi level at the valence-band top, the formation energy came out at 8.52 eV at a charge of −2 and 12.45 eV at −3. Counted from the valence-band top, the runs put the level (−1/−3) at 4.03 eV.", "F₂ is taken as no richer than at 1000 K and 1 bar, and all else is at 0 K. With the Fermi level less than 2.00 eV above the valence-band top, or less than 1.45 eV below the conduction-band bottom, its energy is below zero, so it would form until it had pushed the Fermi level back.", "Only the nearest neighbours are listed, so longer bonds may be left out. HSE06 often makes so wide a gap too narrow, by a few tenths of an eV or, in the widest, by over 2 eV, so levels may lie further from one edge or both than is given, and one just inside the true gap may be missed. The edges' error also passes into the formation energies of charged states, and of those with a shallow or localised carrier."]}, "run_times": {"this_property": ["Our DFT code, r²SCAN single point (48 atoms, 12 k-points): 34 s on 4 vCPUs (Intel Xeon).", "Our DFT code, HSE06 single point with band energies (48 atoms, 6 k-points, bands at 3 k-points): 5.5 min on 32 vCPUs (Intel Xeon).", "Our DFT code, r²SCAN single point with band energies (48 atoms, 30 k-points, bands at 4 k-points): 24 s on 16 vCPUs (Intel Xeon).", "Our DFT code, r²SCAN DFPT Γ-point phonons, permittivity and Born charges with their ground state (48 atoms, 12 k-points, further k-points of its own for the field's response): 5.9 min on 16 vCPUs (Intel Xeon).", "pydefect, finite-size charge corrections, 21 runs: 2 to 4 s each on 4 vCPUs, summing to 47 s.", "Our DFT code, r²SCAN single point, 6 runs (96 atoms, 1 k-point): from 45 s to 2.8 min (spin-polarised, charged cell) on 4 vCPUs (Intel Xeon), summing to 8.2 min.", "Its runs, timed or not, include those on the perfect crystal, and any on an element, but not those behind its hull of competing phases."]}}